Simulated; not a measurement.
{"formula": "Rb2AlPu3O12", "space_group": "R-3m", "property": "band gap", "method": {"name": "HSE06, without phonons or spin–orbit coupling", "program": "dft", "known_error": "We have no test on such magnets, and in our tests on four magnetic dioxides of actinides HSE06 missed the measured gap by 0.3 eV on average."}, "notes": ["The least direct gap is taken within one spin.", "Spin–orbit coupling, which is left out, splits a partly filled f shell, and may change this gap markedly.", "Coordinates of k are in the reciprocal axes of the conventional cell.", "The remaining notes are on the crystal's structure and ground state.", "A partly filled 5f shell has several states in r²SCAN, and a calculation can end in one that is up to 0.1 eV per atom above the lowest, with another gap and another ranking of the magnetic orders.", "r²SCAN puts the filled 5f levels of plutonium too high and the empty ones too low, so the real gap may be much wider than r²SCAN's, as it was by 1.5 to 2 eV in our tests of three dioxides.", "r²SCAN can choose the wrong magnetic order, or give one to a crystal that really has none."], "caution": "The crystal's structure or ground state is in some doubt; see the notes after the results.", "values": {"band_gap_eV": 2.37, "gap_type": "indirect, but nearly direct", "valence_top_at": "Γ", "conduction_bottom_at": "zone-boundary point k = (0, 0, 1.5)", "least_direct_gap_eV": 2.39, "least_direct_gap_at": "zone-boundary point k = (0, 0, 1.5)", "band_gap_with_spin_orbit_eV": null}, "structure": {"cell": {"a": 7.775, "c": 16.948}, "sites": [["Rb", "6c", 0, 0, 0.3697], ["Al", "3a", 0, 0, 0], ["Pu", "9d", 0.5, 0, 0.5], ["O", "18h", 0.1169, 0.8831, 0.9382], ["O", "18h", 0.1282, 0.8718, 0.1988]], "relaxed_in": "r²SCAN", "starting_structure": "a calculated one from the Alexandria database"}, "ground_state": {"method": "r²SCAN", "program": "dft", "energy_above_hull_meV_per_atom": 89, "band_gap_eV": 0.89, "band_gap_with_spin_orbit_eV": 0.62, "magnetic_order": "ferromagnetic", "kind_of_order_is_decided_in_this_method": false}, "notes_on_the_results": {"notes": ["Both edges belong to the majority spin.", "HSE06 with spin–orbit coupling isn't set up here for magnets. The change that the coupling makes in r²SCAN would leave a gap of 2.10 eV, but what it does to this partly filled shell there needn't hold in HSE06.", "The remaining notes are on the crystal's structure and ground state.", "The ground state's moments on plutonium are the spins alone, without the orbital moments that spin–orbit coupling brings. The real moments on plutonium, and their order, may be quite different, or they may vanish.", "The magnetic order is undecided, since an order that lay near or below parallel spins in rougher runs has no final run on this structure.", "A distortion to a lower symmetry strains the crystal by up to 0.8% and shifts atoms by up to 0.10 Å, which is averaged out in the structure that is given."]}, "run_times": {"this_property": ["HSE06 single point with band energies, 2 runs (18 atoms, 3×3×3 k-mesh, bands at 8 k-points, spin-polarised): 5.1 to 8.8 min each on 16 vCPUs (Intel Xeon).", "PBEsol+U single point, 2 runs (18 atoms, 2×2×2 k-mesh, spin-polarised): 13 to 22 s each on 4 vCPUs (Intel Xeon).", "PBEsol+U search for the lowest filling of the orbitals (18 atoms, 2×2×2 k-mesh, spin-polarised, light settings): 57 s on 4 vCPUs (Intel Xeon).", "Together these used 3.8 vCPU-hours."]}}